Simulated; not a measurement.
{"formula": "AcTeCl", "space_group": "P4/nmm", "property": "electric field gradients and quadrupole couplings", "method": {"name": "r²SCAN+rVV10", "program": "dft", "known_error": "In our tests on 74 crystals, 83 quadrupole couplings of various elements lay typically 10% from the measured ones, and within 25% four times in five, though small ones can be far off."}, "notes": ["The gradients are for atoms at rest. Vzz is the tensor's principal value of largest size. A coupling is the size of eQVzz/h, for the isotope's tabulated quadrupole moment Q (Stone, IAEA, INDC(NDS)-0833, 2021).", "Spin–orbit coupling is left out, which can move the gradients at and beside Te. In our tests it moved some heavy elements' by next to nothing, and Bi's in Bi₂Se₃ by over half.", "We haven't compared a gradient at Ac with measurement, so the known error doesn't cover it.", "The remaining notes are on the crystal's structure and ground state.", "The gap in r²SCAN+rVV10 is typically 20 to 30% too narrow, by our tests.", "With spin–orbit coupling a gap in r²SCAN+rVV10 is usually too narrow, so it needn't be nearer the real one than the gap without."], "values": {"sites": {"Ac": {"Vzz_1e21_V_per_m2": -3.44, "asymmetry": 0.0}, "Te": {"Vzz_1e21_V_per_m2": -9.31, "asymmetry": 0.0}, "Cl": {"Vzz_1e21_V_per_m2": 3.68, "asymmetry": 0.0, "Vzz_axis": "along c", "isotope": "35Cl", "quadrupole_coupling_size_MHz": 7.26, "highest_NQR_line_MHz": 3.63}}}, "structure": {"origin_choice": 2, "cell": {"a": 4.671, "c": 8.478}, "sites": [["Ac", "2c", 0.25, 0.25, 0.2428], ["Te", "2c", 0.25, 0.25, 0.6423], ["Cl", "2a", 0.75, 0.25, 0]], "relaxed_in": "r²SCAN+rVV10", "starting_structure": "a calculated one from the Alexandria database"}, "ground_state": {"method": "r²SCAN+rVV10", "program": "dft", "energy_above_hull_meV_per_atom": 0, "magnetic_order": "none"}, "notes_on_the_results": {"notes": ["By Löwdin's projections, Cl's p orbital along the axis of Vzz holds 1.75 electrons, and the two across it 1.80 each on average. These counts move charge from anions to cations, so they compare only between sites with like neighbours, and to about 0.03 electron. In our tests an imbalance of under 0.2 electron followed the gradient poorly."]}, "run_times": {"this_property": ["r²SCAN+rVV10 single point with electric field gradients (6 atoms, 192 k-points): 32 s on 4 vCPUs (Intel Xeon).", "r²SCAN+rVV10 single point (6 atoms, 192 k-points): 29 s on 4 vCPUs (Intel Xeon).", "Together these used 4.1 vCPU-minutes."]}}